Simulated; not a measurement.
{"formula": "V6PdAs", "space_group": "Pm-3", "property": "plasma frequency and Fermi velocity", "method": {"name": "r²SCAN", "program": "The DFT code and BoltzTraP2 26.3.1", "known_error": "In our tests on 28 metals, its plasma frequencies missed the measured ones by 13% in the median and were mostly too high, most of all in the magnets Fe and FeSn, at 1.7 and 2.6 times the measured."}, "notes": ["BoltzTraP2 interpolated the bands from 121 irreducible k-points. The sums over the Fermi surface are at 300 K, without spin–orbit coupling. The plasma frequency is Drude's, unscreened. All electrons are taken to have one mean free path λ, which isn't calculated. Correlations that make electrons heavier are left out.", "These are the figures of the magnetic order that is given, and can change much with that order."], "caution": "The crystal's structure or ground state is in some doubt; see the notes after the results.", "values": {"plasma_frequency_eV": 2.87, "rms_fermi_velocity_1e5_m_per_s": 2.19, "resistivity_times_mean_free_path_1e-16_ohm_m2": 14.0, "spin_polarisation_of_current_percent": -28}, "structure": {"cell": {"a": 4.757}, "sites": [["V", "6f", 0.2523, 0, 0.5], ["Pd", "1a", 0, 0, 0], ["As", "1b", 0.5, 0.5, 0.5]], "relaxed_in": "r²SCAN", "starting_structure": "a calculated one, made by putting other elements into a structure from the Materials Project or the Crystallography Open Database and relaxing it with the learned potential PET-OMat"}, "ground_state": {"method": "r²SCAN", "program": "dft", "energy_above_hull_meV_per_atom": 54, "magnetic_order": "ferromagnetic"}, "notes_on_the_results": {"notes": ["The mean plasma frequency is 1.73 eV for the majority spin and 2.29 eV for the minority spin, which add in squares. In these sums the two spins have 0.46 and 0.42 states per eV and atom, with root-mean-square velocities of 1.82 and 2.53 × 10⁵ m/s. With one relaxation time, the current's spin polarisation is 28%, in favour of the minority spin.", "The remaining notes are on the crystal's structure and ground state.", "DFT often gives a metal weak moments that the real one lacks, so this one's may not be real."]}, "run_times": {"this_property": ["r²SCAN single point with band energies (8 atoms, 864 k-points, bands at 48 k-points, spin-polarised): 25 s on 4 vCPUs (AMD EPYC).", "r²SCAN single point with band energies, 2 runs (8 atoms, 864 k-points, spin-polarised): 13 s (bands at 121 k-points) and 19 s (bands at 320 k-points) on 16 vCPUs (AMD EPYC).", "BoltzTraP2, band interpolation and Boltzmann transport, 2 runs (8 atoms, 14 bands): 4 s (48 irreducible k-points) and 5 s (121 irreducible k-points) on 4 vCPUs (AMD EPYC).", "Together these used 11 vCPU-minutes."]}}